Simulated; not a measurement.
{"formula": "Nd4Ni3O8", "space_group": "I4/mmm", "property": "phonon spectrum", "method": {"name": "harmonic phonons by finite displacements in r²SCAN+U", "program": "Our DFT code for the forces and phonopy 4.13 for the interpolation, with our own scripts for the force constants and sums", "known_error": "In our tests of r²SCAN, 11 of 136 crystals with a measured structure had an imaginary mode, and in 7 crystals whose lowest mode was at 20i to 73i cm⁻¹, VASP's lay within 9 cm⁻¹ of it."}, "notes": ["The force constants are from frozen waves at 5 distinct wavevectors, on a superlattice that is at least 7 Å across.", "Its magnetic state has less symmetry than its space group, as has any distortion that comes with it, which can split modes, and where it makes two kinds of one named point, the softer is listed.", "The LO–TO splitting is from Born charges and ε∞ found by perturbation theory in our DFT code with PBEsol+U, on the crystal as relaxed in PBEsol+U, with a U of 6.2 eV on Ni, so the longitudinal modes and the highest frequency are less sure than the rest.", "The optical frequencies at Γ are without the shift of the longitudinal modes.", "The zone's boundary is listed only where a wave doubles the cell.", "The dispersion's lines are in the reciprocal axes of the conventional cell, and run from Γ up to the wave that doubles the primitive cell. A point with * is interpolated, which is least sure for the lowest branches, and can make a real mode imaginary. At ζ = 0 the longitudinal modes have their shift for that direction. On a superlattice under 10 Å across, a low mode with * can be off by half or more, as one was in our test of HfVGe. The moments make some equivalent directions unlike. Each line is only one of those, and its indices don't say which.", "A negative frequency is an imaginary one.", "Wavevectors q are in the reciprocal axes of the conventional cell.", "Our tests of these vibrations against measurement had no crystal with a partly filled 4f shell in the core.", "The remaining notes are on the crystal's structure and ground state.", "Nd is calculated as trivalent, with its 4f electrons held in the core, so their moment and levels are left out. Its PAW file is pslibrary's, regenerated with an added f projector that was set by agreement with VASP.", "In our tests on oxides, the gap in r²SCAN with a U missed measured ones by 0.5 eV on average, and was about as often too wide as too narrow.", "r²SCAN+U can choose the wrong magnetic order, or give one to a crystal that really has none."], "caution": "Some of these results are doubtful; see the notes after them.", "structure": {"cell": {"a": 3.981, "c": 25.025}, "sites": [["Nd", "4e", 0, 0, 0.2987], ["Nd", "4e", 0, 0, 0.4337], ["Ni", "2a", 0, 0, 0], ["Ni", "4e", 0, 0, 0.1192], ["O", "4c", 0, 0.5, 0], ["O", "4d", 0, 0.5, 0.25], ["O", "8g", 0, 0.5, 0.1255]], "relaxed_in": "r²SCAN+U (U = 2.4 eV on Ni)", "starting_structure": "a measured one from the Crystallography Open Database"}, "values": {"has_imaginary_modes": true, "most_imaginary_frequency_cm-1": -81, "most_imaginary_at": "q = (1/2, 1/2, 0)", "highest_frequency_cm-1": 633, "optical_frequencies_at_gamma_cm-1": [36, 36, 55, 55, 81, 113, 113, 117, 121, 145, 145, 152, 152, 157, 157, 158, 186, 211, 227, 229, 278, 289, 289, 329, 329, 332, 340, 340, 365, 365, 368, 397, 409, 502, 505, 505, 527, 527, 527, 527, 558, 558], "highest_longitudinal_frequency_at_gamma_cm-1": 608, "frequencies_at_zone_boundary_cm-1": {"q = (1/2, 1/2, 0)": [-81, 98, 100, 100, 102, 112, 113, 131, 132, 133, 143, 157, 158, 167, 177, 187, 188, 196, 242, 244, 250, 251, 274, 275, 295, 296, 299, 301, 310, 312, 320, 320, 346, 346, 348, 350, 371, 383, 439, 484, 584, 584, 605, 605, 633], "q = (0, 0, 1)": [21, 21, 25, 25, 57, 57, 71, 77, 85, 114, 114, 141, 145, 145, 151, 151, 157, 157, 158, 177, 202, 222, 273, 292, 292, 312, 320, 320, 345, 352, 352, 361, 361, 372, 398, 414, 505, 505, 527, 527, 527, 527, 558, 558, 559], "q = (1/2, 0, 1/2)": [41, 74, 83, 89, 93, 97, 99, 122, 127, 128, 149, 162, 168, 178, 184, 192, 192, 199, 201, 244, 257, 263, 267, 274, 300, 302, 308, 315, 325, 328, 342, 376, 400, 404, 425, 439, 440, 512, 517, 518, 518, 526, 526, 551, 567]}, "dispersion_cm-1": {"(ζ, 0, 0)": {"ζ = 0": [0, 0, 0, 36, 38, 55, 55, 81, 113, 113, 117, 121, 145, 152, 152, 155, 157, 158, 181, 186, 211, 227, 229, 278, 289, 325, 329, 329, 332, 340, 363, 365, 368, 397, 409, 433, 502, 505, 505, 527, 527, 527, 542, 558, 608], "ζ = 1/12*": [-5, 28, 42, 44, 52, 59, 60, 80, 108, 113, 120, 127, 146, 153, 158, 160, 162, 164, 184, 186, 213, 228, 229, 277, 288, 328, 329, 330, 331, 341, 362, 367, 369, 395, 406, 439, 493, 503, 508, 526, 527, 529, 541, 557, 606], "ζ = 1/2*": [41, 74, 83, 89, 94, 97, 99, 121, 126, 129, 153, 156, 171, 178, 185, 190, 195, 199, 201, 244, 257, 263, 267, 275, 298, 304, 308, 315, 325, 329, 342, 376, 401, 403, 425, 439, 440, 512, 517, 518, 519, 525, 526, 551, 567], "ζ = 1": [21, 21, 25, 25, 57, 57, 71, 77, 85, 114, 114, 141, 145, 145, 151, 151, 157, 157, 158, 177, 202, 222, 273, 292, 292, 312, 320, 320, 345, 352, 352, 361, 361, 372, 398, 414, 505, 505, 527, 527, 527, 527, 558, 558, 559]}, "(ζ, ζ, 0)": {"ζ = 0": [0, 0, 0, 36, 38, 55, 55, 81, 113, 113, 117, 121, 145, 152, 152, 155, 157, 158, 181, 186, 211, 227, 229, 278, 289, 325, 329, 329, 332, 340, 363, 365, 368, 397, 409, 433, 502, 505, 505, 527, 527, 527, 542, 558, 608], "ζ = 1/4*": [27, 62, 62, 85, 93, 110, 118, 130, 132, 142, 147, 153, 158, 167, 187, 191, 192, 202, 228, 228, 235, 245, 247, 267, 273, 280, 285, 308, 325, 326, 337, 377, 385, 388, 430, 433, 442, 456, 459, 490, 523, 549, 571, 577, 622], "ζ = 1/2": [-81, 98, 100, 100, 102, 112, 113, 131, 132, 133, 143, 157, 158, 167, 177, 187, 188, 196, 242, 244, 250, 251, 274, 275, 295, 296, 299, 301, 310, 312, 320, 320, 346, 346, 348, 350, 371, 383, 439, 484, 584, 584, 605, 605, 633]}, "(0, 0, ζ)": {"ζ = 0": [0, 0, 0, 36, 36, 55, 55, 84, 113, 113, 121, 139, 145, 145, 152, 152, 157, 157, 160, 186, 211, 227, 229, 289, 289, 329, 329, 332, 340, 340, 343, 365, 365, 368, 397, 412, 505, 505, 527, 527, 527, 527, 552, 558, 558], "ζ = 1/2*": [12, 12, 32, 32, 39, 56, 56, 83, 106, 113, 113, 141, 145, 145, 151, 151, 157, 157, 158, 189, 194, 226, 254, 290, 290, 323, 324, 324, 344, 347, 347, 364, 364, 370, 397, 413, 505, 505, 527, 527, 527, 527, 555, 558, 558], "ζ = 1": [21, 21, 25, 25, 57, 57, 71, 77, 85, 114, 114, 141, 145, 145, 151, 151, 157, 157, 158, 177, 202, 222, 273, 292, 292, 312, 320, 320, 345, 352, 352, 361, 361, 372, 398, 414, 505, 505, 527, 527, 527, 527, 558, 558, 559]}}, "density_of_states": {"bin_width_cm-1": 40, "percent_of_modes": [1, 6, 9, 11, 11, 7, 7, 10, 6, 7, 4, 4, 4, 6, 4, 2], "percent_imaginary": 0.1}, "mean_frequency_cm-1": null, "zero_point_energy_meV_per_atom": null, "vibrational_entropy_J_per_K_mol_atoms": null, "isochoric_heat_capacity_J_per_K_mol_atoms": null}, "ground_state": {"method": "r²SCAN+U", "program": "our DFT code", "energy_above_hull_meV_per_atom": 134, "magnetic_order_without_4f_moments": "antiferromagnetic"}, "notes_on_the_results": {"notes": ["There are imaginary modes at 2 of the 5 wavevectors that were calculated. The lowest calculated mode is 81i cm⁻¹ at q = (1/2, 1/2, 0). It has 100% of its kinetic energy on O, and moves the atoms mostly perpendicular to c. O moves furthest. So the crystal would distort at 0 K, unless zero-point motion prevents it. Heat can make such a structure stable, which harmonic phonons can't show.", "The sums over the modes don't count as values, since they need every mode to be real. With every imaginary mode, which is 0.1% of all, taken as a real one of the same size, the sums over the zone give a mean frequency of 280 cm⁻¹, a zero-point energy of 52.1 meV per atom, and at 298 K an entropy of 24.4 and a heat capacity of 20.9 J/(K·mol of atoms).", "The forces are those of its calculated antiferromagnetic order at 0 K.", "The remaining notes are on the crystal's structure and ground state.", "The lowest calculated mixture of competing phases rests on the fitted energy of Ni, with which that metal's compounds are usually off by 0.1 eV for each of its atoms, and seldom by over 0.3. Alloys and other metal-rich compounds of Ni are left out in r²SCAN+U, and one of them might lower the mixture."]}, "run_times": {"this_property": ["Our DFT code, r²SCAN+U single point, 68 runs (spin-polarised): from 59 s (30 atoms, 160 k-points) to 11 min (60 atoms, 80 k-points) on 16 vCPUs (AMD EPYC), summing to 6.4 h.", "Our DFT code, PBEsol+U single point, 4 runs (30 atoms, 32 k-points, spin-polarised): 49 s to 3.0 min each on 4 vCPUs (AMD EPYC), summing to 7.8 min.", "Our DFT code, PBEsol+U single point, 2 runs (30 atoms, spin-polarised): 25 s (100 k-points) and 56 s (160 k-points) on 16 vCPUs (AMD EPYC).", "Our DFT code, PBEsol+U search for the lowest filling of the orbitals (30 atoms, 9 k-points, spin-polarised, light settings): 2.8 min on 4 vCPUs (AMD EPYC).", "Our DFT code, PBEsol+U relaxation (30 atoms, 48 k-points, spin-polarised, 7 steps): 1.8 min on 16 vCPUs (AMD EPYC).", "Our DFT code, PBEsol+U single point with band energies, 3 runs (30 atoms, 100 k-points, spin-polarised): from 21 s (bands at 10 k-points) to 37 s (bands at 78 k-points) on 16 vCPUs (AMD EPYC), summing to 87 s.", "Our DFT code, PBEsol+U DFPT permittivity and Born charges with their ground state (30 atoms, 64 k-points, 256-point k-mesh for the field's response in a reduced basis, spin-polarised): 11 min on 32 vCPUs (AMD EPYC).", "phonopy, phonon spectrum and thermal properties from given force constants (15 atoms): 9 s on 4 vCPUs (Intel Xeon).", "phonopy, phonon density of states from given force constants (15 atoms): 4 s on 4 vCPUs (Intel Xeon).", "phonopy, phonon dispersion from given force constants (15 atoms): 1 s on 4 vCPUs (Intel Xeon).", "Together these used 110 vCPU-hours."]}}